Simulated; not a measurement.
{"formula": "GeSb4Se7", "space_group": "P-3m1", "property": "refractive index and optical absorption", "method": {"name": "r²SCAN with spin–orbit coupling, by independent particles, with the shift that would give HSE06's gap without the coupling, and without excitons, local fields or phonons", "program": "dft", "known_error": "In our tests it missed 15 measured gaps of compounds of Tl, Pb or Bi by 0.4 eV on average, mostly too low, and eight refractive indices were 4% too high."}, "notes": ["Each transition is smeared by 0.1 eV, which limits how well an onset is placed.", "Local fields would lower the index and the absorption most for light polarised perpendicular to its layers. In our tests on four layered semiconductors, that index less the one within the layers was 0.2 to 0.6 too high, so a large birefringence may be half the real one, and a small one many times too small or of the wrong sign.", "The remaining notes are on the crystal's structure and ground state.", "The ground state's two gaps alone don't show whether spin–orbit coupling has inverted the bands."], "caution": "The crystal's structure or ground state is in some doubt; see the notes after the results.", "values": {"refractive_index_at_long_wavelengths": 5.19, "electronic_permittivity": 27.0, "refractive_index_at_589_nm": 5.56, "refractive_index_at_589_nm_by_polarisation": {"across c": 5.38, "along c": 6.27}, "birefringence_at_long_wavelengths": 0.433, "birefringence_at_589_nm": 0.884, "abbe_number": null, "onset_of_direct_absorption_at_1_per_μm_eV": 0.6, "onset_above_band_gap_eV": 0.32, "onset_of_direct_absorption_at_10_per_μm_eV": 1.18, "direct_absorption_at_589_nm_per_μm": 76, "efficiency_of_an_ideal_solar_cell_0.5_μm_thick_by_direct_absorption_percent": 4.0}, "structure": {"cell": {"a": 4.017, "c": 22.573}, "sites": [["Ge", "1a", 0, 0, 0], ["Sb", "2d", "1/3", "2/3", 0.1544], ["Sb", "2d", "1/3", "2/3", 0.4166], ["Se", "1b", 0, 0, 0.5], ["Se", "2c", 0, 0, 0.2228], ["Se", "2d", "1/3", "2/3", 0.6521], ["Se", "2d", "1/3", "2/3", 0.9298]], "relaxed_in": "r²SCAN+rVV10", "starting_structure": "a calculated one from the Alexandria database"}, "ground_state": {"method": "r²SCAN+rVV10", "program": "dft", "energy_above_hull_meV_per_atom": 25, "magnetic_order": "none"}, "notes_on_the_results": {"notes": ["Every transition is moved up by 0.13 eV, which without the coupling would make the least direct gap 0.39 eV, as in HSE06. The coupling narrows r²SCAN's least direct gap by 0.10 eV, to 0.15 eV, which the shift makes 0.28 eV. It narrows r²SCAN's band gap by 0.10 eV, and the same change turns the 0.39 eV in HSE06 into 0.28 eV.", "Direct absorption that is under 1 per μm, but can still matter in a thick piece, begins at the least direct gap of 0.28 eV.", "Some polarisation reaches 1 per μm at 0.58 eV, and at 0.68 eV all of them do, a spread of 0.09 eV. By axis, it is first reached at 0.58 eV across c and 0.68 eV along c.", "Up to 7 eV, the mean ε₂, smoothed, has a peak of 39 at 2.6 eV.", "Light of 589 nm lies above the direct gap, so the index there is the real part of a complex one, which we haven't tested and which can change fast with the wavelength. The mean index doesn't rise from 656 nm to 486, where it is 6.21 and 4.91, so it has no Abbe number.", "Sunlight (AM1.5G) offers 69.0 mA/cm² above the band gap of 0.28 eV, of which a film 500 nm thick on a mirror, with no reflection at its front, absorbs 63.3. With only the radiative loss of a perfect absorber with that gap, a film's efficiency would be 4.0%.", "Without the coupling, by the same functional and shift, absorption would reach 1 per μm at 0.76 eV, which is 0.37 eV above its band gap of 0.39 eV; the spread between polarisations would be 0.11 eV; at 589 nm the absorption would be 80 per μm and the index 5.77; a film's efficiency would be 7.8%.", "The onsets share the error of HSE06's gap. In our tests on 27 semiconductors to which it gave under 1 eV, HSE06 missed the measured gap by 0.2 eV on average.", "The remaining notes are on the crystal's structure and ground state.", "In r²SCAN+rVV10, a gap as narrow as this crystal's is often half the real one, or less."]}, "run_times": {"this_property": ["r²SCAN single point, 2 runs (12 atoms): 6 s (36 k-points) and 10 s (162 k-points) on 4 vCPUs (AMD EPYC).", "r²SCAN single point with band energies (12 atoms, 144 k-points, bands at 71 k-points): 12 s on 16 vCPUs (AMD EPYC).", "r²SCAN single point with band energies, 2 runs (12 atoms, 144 k-points): 10 s (bands at 3 k-points) and 12 s (bands at 20 k-points) on 4 vCPUs (AMD EPYC).", "HSE06 single point with band energies, 3 runs (12 atoms, 98 k-points): from 65 s (bands at 5 k-points) to 73 s (bands at 4 k-points) on 16 vCPUs (AMD EPYC), summing to 3.4 min.", "r²SCAN+SOC single point with band energies (12 atoms, 98 k-points, with a search for the band edges over many further k-points): 17 s on 16 vCPUs (AMD EPYC).", "r²SCAN+SOC ground state and band symmetries (12 atoms, 72 k-points): 62 s on 16 vCPUs (AMD EPYC).", "r²SCAN+SOC single point with independent-particle optics (12 atoms, 144 k-points, 3,888-point k-mesh for the optics, 116 empty bands): 35 min on 32 vCPUs (Intel Xeon).", "r²SCAN single point with independent-particle optics (12 atoms, 144 k-points, 3,888-point k-mesh for the optics, 58 empty bands): 4.0 min on 16 vCPUs (AMD EPYC).", "r²SCAN single point with independent-particle optics (12 atoms, 144 k-points, 58 empty bands): 5.2 min on 4 vCPUs (AMD EPYC).", "Together these used 22 vCPU-hours."]}}